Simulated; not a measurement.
{"formula": "MnZn5", "space_group": "P4/mmm", "property": "relaxed structure and formation energy", "method": {"name": "r²SCAN", "program": "dft", "known_error": "On magnetic metals in our tests, it missed measured formation enthalpies by 0.08 eV per atom and volumes by 2% on average. Its competing phases and elements may have used any of our builds. Put on one zero, their energies agreed within 0.13 meV per atom in nine of ten, but about one magnetic run in fifty ended in another state."}, "notes": ["A learned potential took the relaxation's first steps, and DFT finished it. No distortion of lower symmetry was looked for, except any that an order of spins or orbitals brings, so the crystal may be unstable against one.", "The hull is built from a list of measured and predicted phases of these elements, in the same method. Most of those were relaxed by a learned potential and then loosely by DFT, which in a few left the potential's cell as it was.", "In our tests the cohesive energies of 22 transition metals missed by 0.4 eV per atom on average, and a compound carries its elements' errors in proportion.", "The states at the Fermi level are averaged over about 0.1 eV.", "A label such as Zn1 counts that element's sites, in the structure's order.", "The formation energy is relative to antiferromagnetic δ-Mn (lower in r²SCAN than its usual form) and hcp Zn.", "r²SCAN can give a metal moments that are too large, or that the real one lacks, and can choose the wrong order."], "values": {"formation_energy_eV_per_atom": -0.021, "energy_above_hull_meV_per_atom": 46, "cohesive_energy_eV_per_atom": 1.79, "band_gap_eV": 0.0, "states_at_fermi_level_per_eV_per_atom": 0.39, "unenhanced_sommerfeld_coefficient_mJ_per_K2_per_mol_of_atoms": 0.91, "density_g_per_cm3": 7.53, "volume_Å3_per_atom": 14.03, "magnetic_order": "ferromagnetic", "kind_of_order_is_decided_in_this_method": true, "net_moment_μB_per_formula_unit": 3.44, "dimensions_of_bonding": 3, "is_polar": false, "nearest_neighbours_Å": {"Mn–Zn": 2.68, "Zn–Zn": 2.69}, "neighbours": {"Mn": "8 Zn at 2.68 Å and 4 Mn at 2.76 Å [cuboctahedron]", "Zn1": "12 Zn (8 at 2.69 and 4 at 2.76 Å) [cuboctahedron]", "Zn2": "12 Zn (8 at 2.69 and 4 at 2.76 Å) [cuboctahedron]", "Zn3": "4 Mn at 2.68 Å and 8 Zn (4 at 2.69 and 4 at 2.76 Å) [cuboctahedron]"}, "lowest_mixture_of_other_formulas": [{"formula": "MnZn3", "space_group": "Pm-3m", "share_of_atoms": 0.667, "formation_energy_eV_per_atom": -0.101, "structure_is_from": "the Materials Project"}, {"formula": "Zn", "share_of_atoms": 0.333}], "energy_above_that_mixture_meV_per_atom": 46}, "structure": {"cell": {"a": 2.758, "c": 11.069}, "sites": [["Mn", "1a", 0, 0, 0], ["Zn", "1d", 0.5, 0.5, 0.5], ["Zn", "2g", 0, 0, 0.3329], ["Zn", "2h", 0.5, 0.5, 0.1657]], "relaxed_in": "r²SCAN", "before_relaxation": {"source": "a calculated one from the Alexandria database", "space_group": "P4/mmm", "cell": {"a": 2.815, "c": 10.949}, "sites": [["Mn", "1a", 0, 0, 0], ["Zn", "1d", 0.5, 0.5, 0.5], ["Zn", "2g", 0, 0, 0.3308], ["Zn", "2h", 0.5, 0.5, 0.159]]}}, "notes_on_the_results": {"notes": ["Another structure of this formula, one from Alexandria in space group Cmmm, lies 35 meV per atom below the crystal. That structure has a formation energy of −0.056 eV per atom and 13.9 Å³ per atom, and is listed with 6 atoms in its primitive cell. On its own mesh of k-points, that structure's gap is zero in r²SCAN."]}, "run_times": {"relaxation_and_ground_state": ["The learned potential PET-OMat, first guess at the structure, which DFT may not use (6 atoms): 11 s on 4 vCPUs (AMD EPYC).", "r²SCAN single point, 7 runs (spin-polarised): from 12 s (6 atoms, 98 k-points) to 32 s (6 atoms, 1,296 k-points) on 4 vCPUs (Intel Xeon), summing to 2.3 min.", "r²SCAN single point, 6 runs (spin-polarised): from 7 s (12 atoms, 256 k-points, light settings) to 25 s (24 atoms, 128 k-points, light settings) on 16 vCPUs (Intel Xeon), summing to 93 s.", "r²SCAN relaxation, 4 runs (spin-polarised): from 10 s (6 atoms, 484 k-points, 6 steps) to 30 s (12 atoms, 648 k-points, 6 steps) on 16 vCPUs (Intel Xeon), summing to 83 s.", "r²SCAN single point with band energies (6 atoms, 1,296 k-points, bands at 241 k-points, spin-polarised): 19 s on 16 vCPUs (Intel Xeon).", "Together these used 62 vCPU-minutes."]}}